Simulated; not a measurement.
{"formula": "LiLa3SnS7", "space_group": "P6_3", "property": "band gap under pressure", "method": {"name": "r²SCAN, from cells of slightly less and more volume with the shape and atoms relaxed, at 0 K", "program": "dft", "known_error": "In our tests of r²SCAN on nine mostly stiff crystals without moments, the gap's dE/d ln V was on average 1.0 eV from the measured one and its dE/dP 7 meV per GPa, though a soft crystal's error per GPa can be many times that."}, "notes": ["The slopes leave out spin–orbit coupling, which can change them.", "The remaining notes are on the crystal's structure and ground state.", "The gap in r²SCAN is typically 20 to 30% too narrow, by our tests."], "values": {"gap_slope_with_pressure_meV_per_GPa": null, "gap_slope_with_log_volume_eV": null, "least_direct_gap_slope_with_log_volume_eV": null, "hydrostatic_bulk_modulus_GPa": null}, "structure": {"cell": {"a": 10.346, "c": 6.087}, "sites": [["Li", "2a", 0, 0, 0], ["La", "6c", 0.1359, 0.3578, 0.2331], ["Sn", "2b", "1/3", "2/3", 0.6584], ["S", "2b", "1/3", "2/3", 0.0452], ["S", "6c", 0.0917, 0.575, 0.494], ["S", "6c", 0.0947, 0.2434, 0.7727]], "relaxed_in": "r²SCAN", "starting_structure": "a guess, made by putting other elements into another crystal's structure, and relaxing or resizing it with learned potentials"}, "ground_state": {"method": "r²SCAN", "program": "dft", "energy_above_hull_meV_per_atom": 0, "band_gap_eV": 2.46, "band_gap_with_spin_orbit_eV": 2.44, "magnetic_order": "none"}, "notes_on_the_results": {"notes": ["Under pressure the cell's shape doesn't follow smoothly, so the numbers that follow may be far off, and don't count as results. With 2% less and more volume (steps of 0.02 in ln V), and the shape and atoms relaxed, the pressure changes by +1.18 and −1.01 GPa, which is a bulk modulus of 54.8 GPa. Each 1% of volume changes a by 0.19% and c by 0.61%. The r²SCAN gap changes by −27 meV when squeezed and by +27 meV when stretched, so dE/d ln V is 1.35 eV and dE/dP is −24.6 meV per GPa. The least direct gap changes by +8 meV when squeezed and by −21 meV when stretched. Those make no single slope. The squeezed side alone gives a dE/d ln V of −0.41 eV and the stretched side −1.05, and neither counts as a result."]}, "run_times": {"this_property": ["r²SCAN relaxation in a fixed cell, 7 runs (24 atoms, 96 k-points): from 19 s (1 step) to 62 s (5 steps) on 16 vCPUs (Intel Xeon), summing to 4.7 min.", "r²SCAN single point with band energies, 3 runs (24 atoms, 36 k-points, bands at 34 k-points): 24 to 55 s each on 16 vCPUs (Intel Xeon), summing to 1.8 min.", "Together these used 1.7 vCPU-hours."]}}